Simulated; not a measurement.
{"material": "amorphous Ti₀.₆Ge₀.₄O₂ on GaN", "family": "amorphous insulators on GaN and silicon carbide", "design": {"channel": "GaN", "host": "Ti", "guest": "Ge", "share": 0.4, "nitrogen": 0}, "what": "one cell of amorphous Ti₀.₆Ge₀.₄O₂", "formula": "Ti21Ge14O70", "method": "Quenched from the melt with the learned potential PET-MAD, which also gave the vibrations, and relaxed with its cell in r²SCAN (our DFT code). The gap with vibrations is from one snapshot, so its difference from the gap at rest is noisy. A gap is at Γ. It passes over one filled level for every 20 anions, and up to as many empty ones that are spread over fewer than ten atoms. The optical permittivity is from r²SCAN in VASP.", "check_against_measurements": {"summary": "Barriers for holes were compared with 18 photoemission values from three groups, mostly of simple oxides on GaN. A change of insulator within one group's values was 0.63 eV off, against 1.03 eV for predicting no change, but among the metal oxides alone it was hardly better than predicting no change. Barriers for electrons failed the same check (1.6 eV off, no better than no change), and oxynitrides, the interface's own dipole and the other properties are unchecked.", "properties": {"barrier for holes": {"bar": "missed, with an error in a change of 0.63 eV, where 0.5 was allowed and predicting no change gives 1.03", "least_change_taken_as_resolved": "0.65 eV"}}, "failed": {"barrier for electrons": "an error in a change of 1.63 eV, against a bar of 0.50 and 1.60 for predicting no change"}}, "known_limit": "Against 12 measured cases on GaN and SiC, ten of this method's conduction edges were within about 0.8 eV, as often high as low. MgO's was about 3 eV too low, and that of an oxide of Al and Ti 1.5 eV too high. So a change in the barrier for electrons between insulators was no better than predicting none.", "caveats": ["By our own rule, a cell is partly crystallised if its cations' strongest Bragg peak is over half a perfect crystal's. Glassy ones have 0.15 to 0.4 of it, and some lie between.", "The hybrid's gaps of these glasses can miss those of real films by about 2 eV either way. Silica's is 9.9 eV against a measured 8.9 (Afanas'ev and Stesmans, 2000), and MgO's barriers on GaN are 2.3 eV for holes and 0.1 for electrons, against a measured 1.2 and 2.8 (Supardan and colleagues, 2019)."], "quench_ps": 15.0, "partly_crystallised": false, "density_g_cm3": 3.177, "optical_permittivity_zz": 3.31, "gap_ev": {"r2scan": 3.688, "hse06": 4.896, "dielectric_dependent_pbe0": 6.182, "dielectric_dependent_pbe0_with_vibrations": 6.087}, "cations": {"Ge": {"anions_around": 4.0, "median_bond_angstrom": 1.747}, "Ti": {"anions_around": 4.81, "median_bond_angstrom": 1.85}}, "largest_force_left_ev_angstrom": 0.037, "structure_from_learned_potential": {"lattice_angstrom": [[11.776, 0.0, 0.0], [0.0, 11.776, 0.0], [0.0, 0.0, 11.776]], "sites_fractional": [["O", 0.7869, 0.9722, 0.6214], ["Ge", 0.0604, 0.287, 0.2822], ["Ti", 0.3006, 0.7694, 0.8525], ["O", 0.8361, 0.1621, 0.3515], ["Ge", 0.4714, 0.2044, 0.4084], ["Ge", 0.4463, 0.9961, 0.8509], ["O", 0.1198, 0.5645, 0.4198], ["O", 0.5985, 0.5871, 0.4611], ["O", 0.7116, 0.8698, 0.8183], ["O", 0.4152, 0.9153, 0.199], ["O", 0.3784, 0.0954, 0.3617], ["O", 0.3492, 0.535, 0.3652], ["O", 0.5168, 0.9372, 0.972], ["Ti", 0.4905, 0.2365, 0.7025], ["O", 0.9898, 0.9897, 0.7515], ["Ti", 0.944, 0.8727, 0.2481], ["Ge", 0.0498, 0.9201, 0.8658], ["Ti", 0.0782, 0.6646, 0.2463], ["Ge", 0.9598, 0.0886, 0.4004], ["Ge", 0.7919, 0.8502, 0.9429], ["O", 0.0367, 0.7818, 0.1601], ["O", 0.725, 0.6072, 0.2421], ["O", 0.9209, 0.1368, 0.9671], ["O", 0.3381, 0.0818, 0.9081], ["O", 0.7109, 0.5051, 0.6574], ["Ge", 0.489, 0.5786, 0.9404], ["Ti", 0.8617, 0.5771, 0.628], ["O", 0.3942, 0.873, 0.7837], ["O", 0.7539, 0.7182, 0.9935], ["Ti", 0.0463, 0.3734, 0.7591], ["O", 0.3791, 0.3275, 0.7467], ["O", 0.0186, 0.308, 0.1427], ["O", 0.9689, 0.1244, 0.5436], ["O", 0.2608, 0.4621, 0.5815], ["O", 0.0164, 0.5332, 0.2015], ["Ti", 0.7192, 0.8434, 0.6709], ["O", 0.1803, 0.4392, 0.8018], ["Ti", 0.2943, 0.678, 0.3951], ["Ti", 0.3245, 0.4782, 0.7283], ["O", 0.8424, 0.5047, 0.0522], ["O", 0.4601, 0.2205, 0.5522], ["O", 0.4623, 0.5213, 0.6523], ["O", 0.5744, 0.6187, 0.8247], ["Ti", 0.0508, 0.2192, 0.9387], ["Ti", 0.3262, 0.4136, 0.2778], ["O", 0.9972, 0.7354, 0.3677], ["O", 0.5834, 0.7596, 0.6102], ["O", 0.1123, 0.0288, 0.956], ["O", 0.4137, 0.704, 0.9781], ["Ti", 0.2456, 0.4192, 0.983], ["O", 0.5022, 0.1391, 0.1637], ["O", 0.5798, 0.7695, 0.1486], ["O", 0.1939, 0.2759, 0.9851], ["O", 0.1877, 0.3502, 0.3403], ["O", 0.2963, 0.8709, 0.0076], ["Ti", 0.7679, 0.3401, 0.6877], ["O", 0.2609, 0.0813, 0.1411], ["Ge", 0.5575, 0.7309, 0.463], ["Ti", 0.5862, 0.5953, 0.6746], ["O", 0.4238, 0.7608, 0.416], ["O", 0.1261, 0.5087, 0.0146], ["O", 0.6622, 0.8057, 0.3921], ["Ti", 0.7249, 0.5388, 0.3761], ["O", 0.0609, 0.3706, 0.599], ["O", 0.2019, 0.7509, 0.5033], ["O", 0.9693, 0.3527, 0.3826], ["O", 0.0696, 0.2224, 0.7867], ["O", 0.7534, 0.1754, 0.1317], ["O", 0.3063, 0.6408, 0.775], ["O", 0.7819, 0.311, 0.5404], ["Ge", 0.8279, 0.3019, 0.4021], ["Ti", 0.4548, 0.8387, 0.0703], ["Ti", 0.7251, 0.598, 0.0834], ["O", 0.0748, 0.1458, 0.3236], ["O", 0.8344, 0.2053, 0.7336], ["O", 0.4344, 0.3214, 0.3255], ["O", 0.613, 0.1841, 0.3722], ["O", 0.7522, 0.9671, 0.0234], ["O", 0.3844, 0.4779, 0.9071], ["O", 0.8006, 0.7165, 0.669], ["O", 0.8984, 0.4471, 0.7226], ["O", 0.2308, 0.7008, 0.2602], ["O", 0.9537, 0.9444, 0.3893], ["Ti", 0.8949, 0.0782, 0.6696], ["Ge", 0.252, 0.0141, 0.0081], ["Ge", 0.6688, 0.8359, 0.246], ["Ti", 0.9889, 0.4519, 0.0694], ["O", 0.1551, 0.8247, 0.8304], ["O", 0.936, 0.0076, 0.1711], ["O", 0.6555, 0.9821, 0.2497], ["O", 0.8102, 0.8123, 0.2126], ["O", 0.9398, 0.8468, 0.9321], ["O", 0.3137, 0.4283, 0.128], ["Ge", 0.3877, 0.0594, 0.2178], ["Ge", 0.0685, 0.6892, 0.4932], ["O", 0.8423, 0.5614, 0.4745], ["O", 0.7353, 0.3914, 0.3304], ["Ge", 0.8445, 0.0737, 0.0738], ["O", 0.6231, 0.3085, 0.7305], ["Ti", 0.6424, 0.1292, 0.2293], ["Ti", 0.148, 0.4256, 0.4916], ["O", 0.5136, 0.09, 0.7615], ["O", 0.9882, 0.3627, 0.9212], ["O", 0.5883, 0.5362, 0.0417], ["O", 0.0054, 0.6456, 0.6164]]}, "structure_after_r2scan": {"lattice_angstrom": [[11.942, -0.247, -0.341], [-0.247, 11.695, 0.055], [-0.341, 0.055, 11.775]], "sites_fractional": [["O", 0.7832, 0.988, 0.622], ["Ge", 0.0499, 0.2918, 0.2851], ["Ti", 0.2953, 0.7668, 0.8531], ["O", 0.828, 0.1632, 0.3547], ["Ge", 0.4767, 0.2022, 0.4099], ["Ge", 0.441, 0.9994, 0.8571], ["O", 0.1175, 0.5706, 0.4159], ["O", 0.5947, 0.5753, 0.4259], ["O", 0.7177, 0.8517, 0.8095], ["O", 0.4183, 0.9092, 0.2023], ["O", 0.3858, 0.0873, 0.3618], ["O", 0.3403, 0.5368, 0.3687], ["O", 0.514, 0.9414, 0.9792], ["Ti", 0.4924, 0.2405, 0.7046], ["O", 0.982, 0.983, 0.7514], ["Ti", 0.9441, 0.8806, 0.2565], ["Ge", 0.0468, 0.9076, 0.8616], ["Ti", 0.0773, 0.6769, 0.2466], ["Ge", 0.9507, 0.0926, 0.4087], ["Ge", 0.7966, 0.8408, 0.9401], ["O", 0.0327, 0.7967, 0.165], ["O", 0.7467, 0.6061, 0.2303], ["O", 0.9196, 0.1321, 0.9691], ["O", 0.3324, 0.0782, 0.9082], ["O", 0.7175, 0.5235, 0.6677], ["Ge", 0.4854, 0.5765, 0.9524], ["Ti", 0.8657, 0.5865, 0.6233], ["O", 0.3873, 0.8736, 0.788], ["O", 0.7539, 0.7122, 0.0005], ["Ti", 0.0442, 0.3702, 0.7522], ["O", 0.3827, 0.3296, 0.7413], ["O", 0.016, 0.3121, 0.1422], ["O", 0.9626, 0.1364, 0.55], ["O", 0.2583, 0.4716, 0.5829], ["O", 0.0212, 0.5439, 0.1859], ["Ti", 0.7328, 0.8453, 0.6609], ["O", 0.1832, 0.4287, 0.799], ["Ti", 0.2947, 0.6811, 0.4016], ["Ti", 0.3255, 0.4779, 0.7308], ["O", 0.8443, 0.4915, 0.0363], ["O", 0.4676, 0.2144, 0.5539], ["O", 0.4636, 0.5265, 0.6555], ["O", 0.5725, 0.6192, 0.8427], ["Ti", 0.0465, 0.2143, 0.9328], ["Ti", 0.3209, 0.4129, 0.283], ["O", 0.0027, 0.7433, 0.3696], ["O", 0.6008, 0.7422, 0.6053], ["O", 0.1098, 0.0173, 0.9543], ["O", 0.4106, 0.6996, 0.9826], ["Ti", 0.2428, 0.4162, 0.9843], ["O", 0.503, 0.1373, 0.1649], ["O", 0.5774, 0.7683, 0.1528], ["O", 0.1888, 0.2695, 0.9874], ["O", 0.1799, 0.3563, 0.3427], ["O", 0.2955, 0.864, 0.0058], ["Ti", 0.768, 0.348, 0.6852], ["O", 0.2639, 0.071, 0.14], ["Ge", 0.5646, 0.7157, 0.4569], ["Ti", 0.5882, 0.5968, 0.6951], ["O", 0.4306, 0.7562, 0.4244], ["O", 0.1293, 0.5071, 0.0056], ["O", 0.6659, 0.8022, 0.3942], ["Ti", 0.7256, 0.5358, 0.3623], ["O", 0.0598, 0.3706, 0.5934], ["O", 0.2112, 0.7526, 0.5093], ["O", 0.9619, 0.3604, 0.3773], ["O", 0.0566, 0.2144, 0.779], ["O", 0.7493, 0.1706, 0.1251], ["O", 0.3061, 0.6377, 0.7762], ["O", 0.7765, 0.3258, 0.5357], ["Ge", 0.8229, 0.3052, 0.4016], ["Ti", 0.4551, 0.8367, 0.0741], ["Ti", 0.7332, 0.5813, 0.0765], ["O", 0.0636, 0.1529, 0.3354], ["O", 0.8321, 0.2159, 0.7321], ["O", 0.4263, 0.3204, 0.334], ["O", 0.6138, 0.1883, 0.3726], ["O", 0.7584, 0.9577, 0.0158], ["O", 0.3811, 0.4725, 0.9116], ["O", 0.8299, 0.7374, 0.6521], ["O", 0.9043, 0.4516, 0.7145], ["O", 0.2284, 0.7143, 0.2669], ["O", 0.9488, 0.9473, 0.4016], ["Ti", 0.8968, 0.089, 0.6769], ["Ge", 0.25, 0.0062, 0.0063], ["Ge", 0.6711, 0.8378, 0.2488], ["Ti", 0.9926, 0.4521, 0.0608], ["O", 0.1495, 0.8162, 0.8263], ["O", 0.932, 0.0175, 0.1806], ["O", 0.6574, 0.9846, 0.2509], ["O", 0.8095, 0.8192, 0.2202], ["O", 0.9403, 0.8293, 0.9268], ["O", 0.3103, 0.4296, 0.1325], ["Ge", 0.3919, 0.0528, 0.2186], ["Ge", 0.0757, 0.6927, 0.4947], ["O", 0.8367, 0.565, 0.472], ["O", 0.7338, 0.3882, 0.3164], ["Ge", 0.8406, 0.0732, 0.0745], ["O", 0.6249, 0.3197, 0.7287], ["Ti", 0.6449, 0.1325, 0.2302], ["Ti", 0.1443, 0.4311, 0.4899], ["O", 0.5101, 0.0973, 0.7734], ["O", 0.9903, 0.3575, 0.9126], ["O", 0.586, 0.5277, 0.0523], ["O", 0.0168, 0.6383, 0.6138]]}, "run_times": ["r²SCAN and HSE06 on the channel's crystal in our DFT code (4 atoms): 11 s on 16 vCPUs (Intel Xeon).", "melt, quench and vibrations of the glass with PET-MAD, 6 runs (105 atoms): 1,888 to 2,292 s each on 4 vCPUs (AMD EPYC).", "r²SCAN relaxation of the glass in our DFT code, 6 runs (105 atoms): 163 to 594 s each on 16 vCPUs (AMD EPYC, Intel Xeon).", "levels of the glass in our DFT code, once with HSE06 and twice with dielectric-dependent PBE0, 6 runs (105 atoms): 386 to 1,176 s each on 16 vCPUs (AMD EPYC, Intel Xeon).", "melt and quench of the insulator on the channel with PET-MAD, 10 runs (291 atoms): 1,417 to 1,939 s each on 16 vCPUs (AMD EPYC).", "r²SCAN relaxation of the stack in our DFT code, 10 runs (381 atoms): 364 to 1,526 s each on 16 vCPUs (AMD EPYC, Intel Xeon)."]}